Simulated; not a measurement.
{"subject": "Diffusion of one Ir adatom on Ta(110)", "series": ["Adatoms on Ta(110), in which the adatom changes", "Ir adatoms on metals' bcc (110) faces, in which the substrate's metal changes"], "substrate": "The cell has Ta₆₄ and one adatom, in 11.41 × 11.41 Å at 109°, and is 22.5 Å high. It was cut from the bcc crystal (a = 3.294 Å in r²SCAN+rVV10), with close-packed rows along x, and its lowest 32 atoms are held. The clean slab was relaxed in each semilocal method, also from one random shake, which found nothing lower by over 0.02 eV. No other reconstruction was tried, whatever the real face does.", "method": {"r²SCAN+rVV10": "Plane-wave PAW in the DFT code, with a cutoff of 570 eV (the middle of a smooth one), 3 × 3 k-points centred on Γ, Gaussian smearing of 0.15 eV extrapolated to zero, and a dipole correction. Sites and saddles were run without spin, unless a test of each found a lower magnetic state. Each site and saddle is converged to 0.03 eV/Å on DFT's own forces, and each saddle's DFT curvature along its path is negative or nearly zero, unless a doubt says otherwise. Forces had an SCF tolerance of 1e-6 eV an atom, which is looser than the default. Each energy had the default, and the program's search for lower electronic states.", "PBEsol": "Converged in the same way at its own lattice constant (-0.4%), with a cutoff of 420 eV. Its points began at r²SCAN+rVV10's, and it had no search of its own for other sites or paths.", "RPBE": "Converged in the same way at its own lattice constant (+1.4%), with a cutoff of 420 eV. Its points began at r²SCAN+rVV10's, and it had no search of its own for other sites or paths.", "search": "The learned potential PET-MAD-S v1.6.0, corrected to this case's 9 r²SCAN+rVV10 points, proposed the structures. From 6 unlike places it found 1 site and traced 2 paths between sites, and 1 exchange with one surface atom, of which DFT followed the lowest if it came within about 0.6 eV of the hops. Every energy here is DFT's, but which sites a saddle joins, and the stability of each point in other directions, rest on that corrected potential. An exchange that DFT didn't follow can still end far below the adatom's lowest site.", "left_out": "The energies have no zero-point or thermal part, and no spin–orbit coupling. The cell is neutral, and the surface has no defects but those named."}, "known_errors": ["Against 87 measured barriers on flat faces, mostly of metals, r²SCAN+rVV10's median error is 26% (0.08 eV), more often too high than too low, which misses our mark of 20%. Between cases that share an adatom or a substrate and differ by over 0.1 eV, it has the right order in 169 of 186 pairs, with a mean error of 47% of the mean difference. The measurements have errors too, and those of different laboratories sometimes differ severalfold. On the 67 that all three have, the median errors are 25% in r²SCAN+rVV10, 26% in PBEsol and 19% in RPBE.", "Against 26 measured adsorption energies of metal atoms, nearly all on metals, r²SCAN+rVV10's median error is 26% (0.53 eV; always guessing the measured median gives 15%), and it binds too strongly in 21. That misses our mark of 10%.", "A harder search from other starts, begun on another potential, was made for 24 random cases of this sort. It changed none of 31 barriers by over 0.03 eV, and 2 more had a value in only one of the searches. Rearranged structures are only met by chance, and it met one over 0.1 eV below the usual search's lowest in 1 of those cases. In one its lowest site was 1.6 eV (20%) higher.", "In 15 random cases on flat metals, two more layers with a finer k-mesh and more vacuum changed barriers by a mean of 0.01 eV (2% of their mean size) and at most 0.03 eV, and adsorption energies by a mean of 0.04 eV (1% or less of their mean size) and at most 0.14 eV. In 1 case the larger cell gave no barrier. In one more the two cells' lowest sites were unlike structures, 2.8 eV apart.", "In 11 random cases on flat metals, a wider cell changed barriers by a mean of 0.01 eV (3% of their mean size) and at most 0.07 eV, and adsorption energies by a mean of 0.04 eV (1% of their mean size) and at most 0.11 eV. In one more the two cells' lowest sites were unlike structures, 1.1 eV apart."], "meanings": "An adsorption energy is from the clean slab and the free atom, and is negative where the atom binds. A barrier for hopping is the highest saddle on the lowest route that was found from the adatom's lowest site to a copy of it, less that site's energy. A structure counts as rearranged, and not as a site, if an atom of the slab has left its place, or if the adatom lies over 2 Å below where it would touch the slab from above (by covalent radii).", "energies_eV": {"barrier for hopping, in the easiest direction": {"r²SCAN+rVV10": 0.792, "PBEsol": 0.785, "RPBE": 0.748}, "adsorption energy": {"r²SCAN+rVV10": -8.45, "PBEsol": -8.989, "RPBE": -7.631}}, "agreement_between_methods": ["The barrier for hopping spans 0.044 eV among these 3 methods, or 6% of their mean size.", "The adsorption energy spans 1.358 eV among these 3 methods, or 16% of their mean size.", "They agree on the sign of each energy that more than one of them gives."], "rates_per_second": {"about": "At 25, 100, 250 and 400 °C, for crossing one copy of that saddle from the site that its barrier counts from, by transition-state theory with no tunnelling or recrossing. Every method takes r²SCAN+rVV10's prefactors, which treat the adatom alone, on a held slab, as a quantum harmonic oscillator. The prefactors haven't been checked against measurements, and an error of 0.1 eV in a barrier changes a rate 49-fold at 25 °C and 5.6-fold at 400 °C.", "hopping, in the easiest direction": {"prefactor": "1.2e12, 1.2e12, 1.2e12, 1.2e12 (from vibrations of 1.2, 3.5 and 5.1 THz at the site, and 3.4 and 5.3 THz across the saddle)", "r²SCAN+rVV10": "5.0e-2, 2.4e1, 2.8e4, 1.4e6", "PBEsol": "6.5e-2, 3.0e1, 3.3e4, 1.6e6", "RPBE": "2.8e-1, 9.6e1, 7.5e4, 3.0e6", "fastest_over_slowest": "5.5, 3.9, 2.7, 2.1"}}, "routes_in_r²SCAN+rVV10": {"barrier for hopping, in the easiest direction": "Routes of this height span the whole plane. On the corrected potential one of them has 1 move, of 2.9 Å, and advances by (2.9, 0.0) Å."}, "sites_and_saddles_in_r²SCAN+rVV10": {"lowest site": {"place": "a long bridge (the lattice's own site)", "nearest_neighbours_A": "2 Ta at 2.45, 2 Ta at 2.80", "height_over_the_clean_slab's_outermost_atom_A": 1.74, "most_displaced_atom_of_the_slab": "Ta, by 0.12 Å", "adatom's_Bader_charge_e": -1.21, "adatom's_Hirshfeld_moment_muB": 0.0, "change_in_the_work_function_eV": -0.22, "atoms_around_the_adatom_A": "Ir 0.00 0.00 0.00; Ta 1.00 1.41 -1.74; Ta -0.99 -1.41 -1.74; Ta -1.86 1.32 -1.62; Ta 1.86 -1.32 -1.62; Ta 0.00 0.00 -3.99"}, "saddle of the hop": {"energy_over_the_lowest_site_eV": 0.792, "place": "a short bridge", "nearest_neighbours_A": "2 Ta at 2.40", "height_over_the_clean_slab's_outermost_atom_A": 1.8, "most_displaced_atom_of_the_slab": "Ta, by 0.21 Å", "adatom's_Bader_charge_e": -1.15, "adatom's_Hirshfeld_moment_muB": 0.0, "change_in_the_work_function_eV": -0.22, "adatom's_rough_share_of_the_motion_along_the_path": 0.94, "atoms_around_the_adatom_A": "Ir 0.00 0.00 0.00; Ta -0.56 1.46 -1.83; Ta 0.56 -1.46 -1.83; Ta 2.25 1.25 -1.66; Ta -2.25 -1.25 -1.66; Ta -3.42 1.37 -1.78; Ta 3.42 -1.38 -1.78"}}, "clean_surface": {"work_function_eV": {"r²SCAN+rVV10": 4.99, "PBEsol": 4.88, "RPBE": 4.65}, "top_layer's_d_band_centre_from_the_Fermi_level_eV": {"r²SCAN+rVV10": {"Ta": 1.23}}}, "free_atom": {"moment_muB": {"r²SCAN+rVV10": 3.0, "PBEsol": 3.0, "RPBE": 3.0}}, "run_times": ["r²SCAN+rVV10 relaxation of a bulk metal in the DFT code (1 atoms): 12 s on 8 vCPUs (AMD EPYC).", "r²SCAN+rVV10 relaxation of a clean slab (64 atoms): 846 s on 16 vCPUs (AMD EPYC).", "search for sites and paths on the learned potential PET-MAD-S v1.6.0 (65 atoms): 128 s on 8 vCPUs (Intel Xeon).", "single points that steer the search, in the DFT code, with no result as it ran out of memory: 1,151 s on 16 vCPUs (AMD EPYC).", "r²SCAN+rVV10 single points that steer the search in the DFT code (65 atoms): 350 s on 32 vCPUs (AMD EPYC).", "r²SCAN+rVV10 single points that steer the search in the DFT code, 2 runs (65 atoms): 150 to 688 s each on 16 vCPUs (Intel Xeon).", "search for sites and paths on the learned potential PET-MAD-S v1.6.0, corrected to the DFT points so far, 2 runs (65 atoms): 103 to 180 s each on 8 vCPUs (AMD EPYC).", "convergence of a site or saddle in the DFT code, with no result as it ran out of memory, 2 runs: 691 to 1,751 s each on 16 vCPUs (AMD EPYC, Intel Xeon).", "r²SCAN+rVV10 points that settle a minimum, and its search for lower states, in the DFT code (65 atoms): 1,255 s on 32 vCPUs (AMD EPYC).", "r²SCAN+rVV10 points that settle a saddle, and its search for lower states, in the DFT code (65 atoms): 1,243 s on 32 vCPUs (AMD EPYC).", "r²SCAN+rVV10 single point of a clean slab, with the search for lower states, in the DFT code (64 atoms): 2,368 s on 16 vCPUs (AMD EPYC).", "r²SCAN+rVV10 states of a free atom in the DFT code (1 atoms): 242 s on 8 vCPUs (AMD EPYC).", "r²SCAN+rVV10 single points for the adatom's vibrations in the DFT code, 2 runs (65 atoms): 513 to 546 s each on 16 vCPUs (AMD EPYC).", "PBEsol relaxation of a bulk metal in the DFT code (1 atoms): 8 s on 8 vCPUs (AMD EPYC).", "PBEsol relaxation of a clean slab, 2 runs (64 atoms): 30 to 420 s each on 16 vCPUs (AMD EPYC).", "PBEsol single point of a clean slab, with the search for lower states, in the DFT code (64 atoms): 391 s on 16 vCPUs (AMD EPYC).", "PBEsol states of a free atom in the DFT code (1 atoms): 30 s on 8 vCPUs (AMD EPYC).", "PBEsol points that settle a minimum, and its search for lower states, in the DFT code (65 atoms): 641 s on 16 vCPUs (AMD EPYC).", "PBEsol points that settle a saddle, and its search for lower states, in the DFT code (65 atoms): 573 s on 16 vCPUs (AMD EPYC).", "RPBE relaxation of a bulk metal in the DFT code (1 atoms): 9 s on 8 vCPUs (AMD EPYC).", "RPBE relaxation of a clean slab, 2 runs (64 atoms): 38 to 529 s each on 16 vCPUs (AMD EPYC).", "RPBE single point of a clean slab, with the search for lower states, in the DFT code (64 atoms): 413 s on 16 vCPUs (AMD EPYC).", "RPBE states of a free atom in the DFT code (1 atoms): 49 s on 8 vCPUs (AMD EPYC).", "RPBE points that settle a minimum, and its search for lower states, in the DFT code (65 atoms): 499 s on 16 vCPUs (AMD EPYC).", "RPBE points that settle a saddle, and its search for lower states, in the DFT code (65 atoms): 1,264 s on 16 vCPUs (Intel Xeon)."]}